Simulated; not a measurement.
{"series": "XPS lines: the dangling bonds of one stack, in a stack of HfO₂/nitrided SiO₂ on Si(001)", "what_changes": "its site. The atom with the hole differs too, as each member says", "about": "These values are gathered from the members' own records, and the series may have further members that aren't given here. A pair of members is compared in the methods that have both. The methods disagree on it if two put it in opposite orders, each by more than any stated margin, and it's otherwise too close to tell if one is within that margin. Signs are counted likewise. A percentage is null where the mean size is within the margin. Agreement between methods doesn't show that they're right.", "quantities": [{"quantity": "the change that the defect makes in an atom's O 1s binding energy, in eV, with the defect in charge −1", "methods_and_checks": ["XPS binding energies by ΔSCF in VASP 6.6.1, with plane waves to 420 eV and PAW potentials, in the screened hybrid HSE06, the meta-GGA r²SCAN and the GGA PBEsol, each self-consistent. A binding energy is the total energy with one core electron taken from one atom, less the ground state's, with the atoms held. The valence electrons relax about the hole. The hole is spherical and has no spin, and the other core electrons are frozen, so there are no multiplets, spin–orbit splittings, satellites or widths. The structures were relaxed beforehand in our DFT code's HSE06. The runs have the one k-point (¼, ¼, ¼). The electron leaves the cell, and the hole's periodic images are removed by this study's own solution of Komsa and Pasquarello's model, with the layers' calculated optical permittivities. That leaves a lone hole at its nearest interface, with the thick layer on each side going on for ever, and with any layer of under 8.5 Å between them as it is. No layer has free carriers. The defect has the lowest form that a search found near its site, from starts that were built by rule or proposed by learned potentials. It's named as it was built, and its bonds show what it became. Only a few of the added and near atoms have a hole. Most near ones were picked for a bond to an added atom or for the largest change of their potential in our DFT code, so they aren't typical. Each charge has the spin that a search for lower electronic states found in our DFT code, and keeps it with the hole. Of the charges that stayed at the defect, those given are up to three that HSE06 has lowest as the Fermi level crosses the gap of Si, with the one at its top, and the neutral one of a bare O vacancy. None under −4 was tried, and those over +4 only for some impurities and added protons. The defect's own images are removed by that model too, with static permittivities, and its cell is lined up with the clean stack at the far atoms. Each binding energy is calculated as a difference from the same line in a gas, and put on an absolute scale by the measured O 1s at 539.9 eV in H₂O (as given in Huang, J. Chem. Theory Comput., 20, 7990, 2024). A shift uses no measured value. The valence edge of Si is its bulk's, at the layer's middle in the clean stack, in each functional's own bands, and a crystal's includes spin–orbit coupling. Its distance from this cell's last filled level is our DFT code's, with r²SCAN's for PBEsol. A measurement from the Fermi level is higher by that level's height over the edge. Against measurements, this study's HSE06 values (r²SCAN's at metals) were off on average by 0.32 eV (28.4%) in 55 shifts of atoms at interfaces or defects (with the right sign in 50 of the 51 of 0.3 eV or more), 0.33 eV (12.1%) in 16 shifts between layers (with the right sign in 16 of the 16 of 0.3 eV or more) and 0.42 eV (42% of a typical shift of 1 eV) in 38 lines counted from another element's or from a metal's Fermi level. Our marks are 25% with nine right signs in ten for each of the first two groups, and 0.5 eV for the third. By those, the first misses. Without GeO₂'s values, whose miss led us to change Ge's PAW file, the first group was 0.29 eV (26.6%) off, and the first misses. 49 more measured values have no calculated one. A measured peak's assignment to a bonding is itself often inferred, and some were measured on another shell, as Ga's and Ge's 3d. Of the shifts in the first two groups, O's 12 were 0.50 eV (32.1%) off. As a test of the frozen core, HSE06's shifts between gas molecules were set against all-electron ΔSCF in PySCF: O 1s was, on average over 15 shifts, 0.02 eV (1%) off. Each value is one atom's, in one small model, and atoms of one bonding differ by a few tenths of an eV in a glass. The core is frozen but for the hole."], "members": [{"member": "a dangling bond on Si, backed by three Si (built at H107), 0.5 Å into the Si from interface 1: O106, 2.8 Å from the defect's centre, with bonds to two Si", "HSE06": -1.97, "r²SCAN": -1.93, "PBEsol": -1.78}, {"member": "a dangling bond on Si, backed by three Si (built at H114), 0.2 Å into the Si from interface 4: O115, 3.4 Å from the defect's centre, with bonds to two Si", "HSE06": -0.52, "r²SCAN": -0.51, "PBEsol": -0.46}, {"member": "a dangling bond on Si, backed by two Si and one O (built at H101), at interface 1: O97, 1.7 Å from the defect's centre, with bonds to two Si", "HSE06": -1.12, "r²SCAN": -1.08, "PBEsol": -0.98}, {"member": "a dangling bond on Si, backed by two Si and one O (built at H116), at interface 4: O109, 1.7 Å from the defect's centre, with bonds to two Si", "HSE06": -1.1, "r²SCAN": -1.05, "PBEsol": -0.93}], "agreement": {"margin": 0.1, "all methods": {"on_each_member's_sign": {"agree": 4, "disagree": 0}, "on_each_pair's_order": {"agree": 5, "disagree": 0, "too_close_to_tell": 1}}, "r²SCAN against HSE06": {"on_each_member's_sign": {"agree": 4, "disagree": 0}, "on_each_pair's_order": {"agree": 5, "disagree": 0, "too_close_to_tell": 1}, "mean_difference": 0.035, "mean_absolute_difference_as_percent_of_the_mean_size": 3.0, "mean_absolute_difference_in_changes_between_members_as_percent_of_their_mean_size": 2.7}, "PBEsol against HSE06": {"on_each_member's_sign": {"agree": 4, "disagree": 0}, "on_each_pair's_order": {"agree": 5, "disagree": 0, "too_close_to_tell": 1}, "mean_difference": 0.14, "mean_absolute_difference_as_percent_of_the_mean_size": 11.9, "mean_absolute_difference_in_changes_between_members_as_percent_of_their_mean_size": 9.6}}}, {"quantity": "the change that the defect makes in an atom's Si 2p binding energy, in eV, with the defect in charge −1", "methods_and_checks": ["XPS binding energies by ΔSCF in VASP 6.6.1, with plane waves to 420 eV and PAW potentials, in the screened hybrid HSE06, the meta-GGA r²SCAN and the GGA PBEsol, each self-consistent. A binding energy is the total energy with one core electron taken from one atom, less the ground state's, with the atoms held. The valence electrons relax about the hole. The hole is spherical and has no spin, and the other core electrons are frozen, so there are no multiplets, spin–orbit splittings, satellites or widths. The structures were relaxed beforehand in our DFT code's HSE06. The runs have the one k-point (¼, ¼, ¼). The electron leaves the cell, and the hole's periodic images are removed by this study's own solution of Komsa and Pasquarello's model, with the layers' calculated optical permittivities. That leaves a lone hole at its nearest interface, with the thick layer on each side going on for ever, and with any layer of under 8.5 Å between them as it is. No layer has free carriers. The defect has the lowest form that a search found near its site, from starts that were built by rule or proposed by learned potentials. It's named as it was built, and its bonds show what it became. Only a few of the added and near atoms have a hole. Most near ones were picked for a bond to an added atom or for the largest change of their potential in our DFT code, so they aren't typical. Each charge has the spin that a search for lower electronic states found in our DFT code, and keeps it with the hole. Of the charges that stayed at the defect, those given are up to three that HSE06 has lowest as the Fermi level crosses the gap of Si, with the one at its top, and the neutral one of a bare O vacancy. None under −4 was tried, and those over +4 only for some impurities and added protons. The defect's own images are removed by that model too, with static permittivities, and its cell is lined up with the clean stack at the far atoms. Each binding energy is calculated as a difference from the same line in a gas, and put on an absolute scale by the measured Si 2p at 107.3 eV in SiH₄ (as given in Ozaki, arXiv:1607.05544, 2016). A shift uses no measured value. The valence edge of Si is its bulk's, at the layer's middle in the clean stack, in each functional's own bands, and a crystal's includes spin–orbit coupling. Its distance from this cell's last filled level is our DFT code's, with r²SCAN's for PBEsol. A measurement from the Fermi level is higher by that level's height over the edge. Against measurements, this study's HSE06 values (r²SCAN's at metals) were off on average by 0.32 eV (28.4%) in 55 shifts of atoms at interfaces or defects (with the right sign in 50 of the 51 of 0.3 eV or more), 0.33 eV (12.1%) in 16 shifts between layers (with the right sign in 16 of the 16 of 0.3 eV or more) and 0.42 eV (42% of a typical shift of 1 eV) in 38 lines counted from another element's or from a metal's Fermi level. Our marks are 25% with nine right signs in ten for each of the first two groups, and 0.5 eV for the third. By those, the first misses. Without GeO₂'s values, whose miss led us to change Ge's PAW file, the first group was 0.29 eV (26.6%) off, and the first misses. 49 more measured values have no calculated one. A measured peak's assignment to a bonding is itself often inferred, and some were measured on another shell, as Ga's and Ge's 3d. Of the shifts in the first two groups, Si's 36 were 0.20 eV (10.8%) off. As a test of the frozen core, HSE06's shifts between gas molecules were set against all-electron ΔSCF in PySCF: Si 2p was, on average over 5 shifts, 0.26 eV (12%) too large. Each value is one atom's, in one small model, and atoms of one bonding differ by a few tenths of an eV in a glass. The core is frozen but for the hole."], "members": [{"member": "a dangling bond on Si, backed by three Si (built at H107), 0.5 Å into the Si from interface 1: Si96, 0.0 Å from the defect's centre, with bonds to four Si", "HSE06": -0.71, "r²SCAN": -0.7, "PBEsol": -0.58}, {"member": "a dangling bond on Si, backed by three Si (built at H114), 0.2 Å into the Si from interface 4: Si4, 0.0 Å from the defect's centre, with bonds to three Si", "HSE06": -1.5, "r²SCAN": -1.48, "PBEsol": -1.26}, {"member": "a dangling bond on Si, backed by two Si and one O (built at H101), at interface 1: Si90, 0.0 Å from the defect's centre, with bonds to two Si and one O", "HSE06": -1.65, "r²SCAN": -1.64, "PBEsol": -1.42}, {"member": "a dangling bond on Si, backed by two Si and one O (built at H116), at interface 4: Si6, 0.0 Å from the defect's centre, with bonds to two Si and one O", "HSE06": -1.63, "r²SCAN": -1.61, "PBEsol": -1.37}], "agreement": {"margin": 0.1, "all methods": {"on_each_member's_sign": {"agree": 4, "disagree": 0}, "on_each_pair's_order": {"agree": 5, "disagree": 0, "too_close_to_tell": 1}}, "r²SCAN against HSE06": {"on_each_member's_sign": {"agree": 4, "disagree": 0}, "on_each_pair's_order": {"agree": 5, "disagree": 0, "too_close_to_tell": 1}, "mean_difference": 0.015, "mean_absolute_difference_as_percent_of_the_mean_size": 1.1, "mean_absolute_difference_in_changes_between_members_as_percent_of_their_mean_size": 1.4}, "PBEsol against HSE06": {"on_each_member's_sign": {"agree": 4, "disagree": 0}, "on_each_pair's_order": {"agree": 5, "disagree": 0, "too_close_to_tell": 1}, "mean_difference": 0.215, "mean_absolute_difference_as_percent_of_the_mean_size": 15.7, "mean_absolute_difference_in_changes_between_members_as_percent_of_their_mean_size": 13.6}}}, {"quantity": "the change that the defect makes in an atom's O 1s binding energy, in eV, with the defect in charge 0", "methods_and_checks": ["XPS binding energies by ΔSCF in VASP 6.6.1, with plane waves to 420 eV and PAW potentials, in the screened hybrid HSE06, the meta-GGA r²SCAN and the GGA PBEsol, each self-consistent. A binding energy is the total energy with one core electron taken from one atom, less the ground state's, with the atoms held. The valence electrons relax about the hole. The hole is spherical and has no spin, and the other core electrons are frozen, so there are no multiplets, spin–orbit splittings, satellites or widths. The structures were relaxed beforehand in our DFT code's HSE06. The runs have the one k-point (¼, ¼, ¼). The electron leaves the cell, and the hole's periodic images are removed by this study's own solution of Komsa and Pasquarello's model, with the layers' calculated optical permittivities. That leaves a lone hole at its nearest interface, with the thick layer on each side going on for ever, and with any layer of under 8.5 Å between them as it is. No layer has free carriers. The defect has the lowest form that a search found near its site, from starts that were built by rule or proposed by learned potentials. It's named as it was built, and its bonds show what it became. Only a few of the added and near atoms have a hole. Most near ones were picked for a bond to an added atom or for the largest change of their potential in our DFT code, so they aren't typical. Each charge has the spin that a search for lower electronic states found in our DFT code, and keeps it with the hole. Of the charges that stayed at the defect, those given are up to three that HSE06 has lowest as the Fermi level crosses the gap of Si, with the one at its top, and the neutral one of a bare O vacancy. None under −4 was tried, and those over +4 only for some impurities and added protons. The defect's own images are removed by that model too, with static permittivities, and its cell is lined up with the clean stack at the far atoms. Each binding energy is calculated as a difference from the same line in a gas, and put on an absolute scale by the measured O 1s at 539.9 eV in H₂O (as given in Huang, J. Chem. Theory Comput., 20, 7990, 2024). A shift uses no measured value. The valence edge of Si is its bulk's, at the layer's middle in the clean stack, in each functional's own bands, and a crystal's includes spin–orbit coupling. Its distance from this cell's last filled level is our DFT code's, with r²SCAN's for PBEsol. A measurement from the Fermi level is higher by that level's height over the edge. Against measurements, this study's HSE06 values (r²SCAN's at metals) were off on average by 0.32 eV (28.4%) in 55 shifts of atoms at interfaces or defects (with the right sign in 50 of the 51 of 0.3 eV or more), 0.33 eV (12.1%) in 16 shifts between layers (with the right sign in 16 of the 16 of 0.3 eV or more) and 0.42 eV (42% of a typical shift of 1 eV) in 38 lines counted from another element's or from a metal's Fermi level. Our marks are 25% with nine right signs in ten for each of the first two groups, and 0.5 eV for the third. By those, the first misses. Without GeO₂'s values, whose miss led us to change Ge's PAW file, the first group was 0.29 eV (26.6%) off, and the first misses. 49 more measured values have no calculated one. A measured peak's assignment to a bonding is itself often inferred, and some were measured on another shell, as Ga's and Ge's 3d. Of the shifts in the first two groups, O's 12 were 0.50 eV (32.1%) off. As a test of the frozen core, HSE06's shifts between gas molecules were set against all-electron ΔSCF in PySCF: O 1s was, on average over 15 shifts, 0.02 eV (1%) off. Each value is one atom's, in one small model, and atoms of one bonding differ by a few tenths of an eV in a glass. The core is frozen but for the hole."], "members": [{"member": "a dangling bond on Si, backed by three Si (built at H107), 1.1 Å into the Si from interface 1: O106, 2.9 Å from the defect's centre, with bonds to two Si", "HSE06": -0.05, "r²SCAN": -0.04, "PBEsol": -0.05}, {"member": "a dangling bond on Si, backed by three Si (built at H114), 0.5 Å into the Si from interface 4: O115, 3.4 Å from the defect's centre, with bonds to two Si", "HSE06": -0.01, "r²SCAN": -0.02}, {"member": "a dangling bond on Si, backed by two Si and one O (built at H101), 0.4 Å into the Si from interface 1: O97, 1.7 Å from the defect's centre, with bonds to two Si", "HSE06": -0.07, "r²SCAN": -0.07, "PBEsol": -0.08}, {"member": "a dangling bond on Si, backed by two Si and one O (built at H116), 0.4 Å into the Si from interface 4: O109, 1.7 Å from the defect's centre, with bonds to two Si", "HSE06": -0.07, "r²SCAN": -0.08}], "agreement": {"margin": 0.1, "all methods": {"on_each_member's_sign": {"agree": 0, "disagree": 0, "too_close_to_tell": 4}, "on_each_pair's_order": {"agree": 0, "disagree": 0, "too_close_to_tell": 6}}, "r²SCAN against HSE06": {"on_each_member's_sign": {"agree": 0, "disagree": 0, "too_close_to_tell": 4}, "on_each_pair's_order": {"agree": 0, "disagree": 0, "too_close_to_tell": 6}, "mean_difference": -0.0025, "mean_absolute_difference_as_percent_of_the_mean_size": null, "mean_absolute_difference_in_changes_between_members_as_percent_of_their_mean_size": null}, "PBEsol against HSE06": {"on_each_member's_sign": {"agree": 0, "disagree": 0, "too_close_to_tell": 2}, "on_each_pair's_order": {"agree": 0, "disagree": 0, "too_close_to_tell": 1}, "mean_difference": -0.005, "mean_absolute_difference_as_percent_of_the_mean_size": null, "mean_absolute_difference_in_changes_between_members_as_percent_of_their_mean_size": null}}}, {"quantity": "the change that the defect makes in an atom's O 1s binding energy, in eV, with the defect in charge +1", "methods_and_checks": ["XPS binding energies by ΔSCF in VASP 6.6.1, with plane waves to 420 eV and PAW potentials, in the screened hybrid HSE06, the meta-GGA r²SCAN and the GGA PBEsol, each self-consistent. A binding energy is the total energy with one core electron taken from one atom, less the ground state's, with the atoms held. The valence electrons relax about the hole. The hole is spherical and has no spin, and the other core electrons are frozen, so there are no multiplets, spin–orbit splittings, satellites or widths. The structures were relaxed beforehand in our DFT code's HSE06. The runs have the one k-point (¼, ¼, ¼). The electron leaves the cell, and the hole's periodic images are removed by this study's own solution of Komsa and Pasquarello's model, with the layers' calculated optical permittivities. That leaves a lone hole at its nearest interface, with the thick layer on each side going on for ever, and with any layer of under 8.5 Å between them as it is. No layer has free carriers. The defect has the lowest form that a search found near its site, from starts that were built by rule or proposed by learned potentials. It's named as it was built, and its bonds show what it became. Only a few of the added and near atoms have a hole. Most near ones were picked for a bond to an added atom or for the largest change of their potential in our DFT code, so they aren't typical. Each charge has the spin that a search for lower electronic states found in our DFT code, and keeps it with the hole. Of the charges that stayed at the defect, those given are up to three that HSE06 has lowest as the Fermi level crosses the gap of Si, with the one at its top, and the neutral one of a bare O vacancy. None under −4 was tried, and those over +4 only for some impurities and added protons. The defect's own images are removed by that model too, with static permittivities, and its cell is lined up with the clean stack at the far atoms. Each binding energy is calculated as a difference from the same line in a gas, and put on an absolute scale by the measured O 1s at 539.9 eV in H₂O (as given in Huang, J. Chem. Theory Comput., 20, 7990, 2024). A shift uses no measured value. The valence edge of Si is its bulk's, at the layer's middle in the clean stack, in each functional's own bands, and a crystal's includes spin–orbit coupling. Its distance from this cell's last filled level is our DFT code's, with r²SCAN's for PBEsol. A measurement from the Fermi level is higher by that level's height over the edge. Against measurements, this study's HSE06 values (r²SCAN's at metals) were off on average by 0.32 eV (28.4%) in 55 shifts of atoms at interfaces or defects (with the right sign in 50 of the 51 of 0.3 eV or more), 0.33 eV (12.1%) in 16 shifts between layers (with the right sign in 16 of the 16 of 0.3 eV or more) and 0.42 eV (42% of a typical shift of 1 eV) in 38 lines counted from another element's or from a metal's Fermi level. Our marks are 25% with nine right signs in ten for each of the first two groups, and 0.5 eV for the third. By those, the first misses. Without GeO₂'s values, whose miss led us to change Ge's PAW file, the first group was 0.29 eV (26.6%) off, and the first misses. 49 more measured values have no calculated one. A measured peak's assignment to a bonding is itself often inferred, and some were measured on another shell, as Ga's and Ge's 3d. Of the shifts in the first two groups, O's 12 were 0.50 eV (32.1%) off. As a test of the frozen core, HSE06's shifts between gas molecules were set against all-electron ΔSCF in PySCF: O 1s was, on average over 15 shifts, 0.02 eV (1%) off. Each value is one atom's, in one small model, and atoms of one bonding differ by a few tenths of an eV in a glass. The core is frozen but for the hole."], "members": [{"member": "a dangling bond on Si, backed by three Si (built at H107), 1.3 Å into the Si from interface 1: O106, 2.8 Å from the defect's centre, with bonds to two Si", "HSE06": 0.43}, {"member": "a dangling bond on Si, backed by three Si (built at H114), 0.8 Å into the Si from interface 4: O115, 3.5 Å from the defect's centre, with bonds to two Si", "HSE06": 0.2, "r²SCAN": -0.01}, {"member": "a dangling bond on Si, backed by two Si and one O (built at H101), 0.9 Å into the Si from interface 1: O97, 1.6 Å from the defect's centre, with bonds to two Si", "HSE06": 0.79}]}]}